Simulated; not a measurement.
{"formula": "BaNi4As2", "space_group": "R-3m", "property": "electric field gradients and quadrupole couplings", "method": {"name": "r²SCAN", "program": "our DFT code", "known_error": "In our tests on 74 crystals, 83 quadrupole couplings of various elements lay typically 10% from the measured ones, and within 25% four times in five, though small ones can be far off."}, "notes": ["The gradients are for atoms at rest. Vzz is the tensor's principal value of largest size. A coupling is the size of eQVzz/h, for the isotope's tabulated quadrupole moment Q (Stone, IAEA, INDC(NDS)-0833, 2021). A site's number counts its element's sites in the structure's order."], "caution": "Some of these results are doubtful; see the notes after them.", "values": {"sites": {"Ba": {"Vzz_1e21_V_per_m2": -11.5, "asymmetry": 0.0, "isotope": "137Ba", "quadrupole_coupling_size_MHz": 65.4, "highest_NQR_line_MHz": 32.7}, "Ni1": {"Vzz_1e21_V_per_m2": 1.65, "asymmetry": 0.0, "isotope": "61Ni", "quadrupole_coupling_size_MHz": 6.46, "highest_NQR_line_MHz": 3.23}, "Ni2": {"Vzz_1e21_V_per_m2": -1.03, "asymmetry": 0.0, "isotope": "61Ni", "quadrupole_coupling_size_MHz": 4.05, "highest_NQR_line_MHz": 2.02}, "As": {"Vzz_1e21_V_per_m2": -7.07, "asymmetry": 0.0, "Vzz_axis": "along c (towards a neighbouring Ni)", "isotope": "75As", "quadrupole_coupling_size_MHz": 53.1, "highest_NQR_line_MHz": 26.6}}}, "structure": {"cell": {"a": 4.005, "c": 24.837}, "sites": [["Ba", "3a", 0, 0, 0], ["Ni", "6c", 0, 0, 0.1462], ["Ni", "6c", 0, 0, 0.4492], ["As", "6c", 0, 0, 0.24]], "relaxed_in": "r²SCAN", "starting_structure": "a calculated one from the Alexandria database"}, "ground_state": {"method": "r²SCAN", "program": "our DFT code", "energy_above_hull_meV_per_atom": 58, "magnetic_order": "none"}, "notes_on_the_results": {"notes": ["By Löwdin's projections, As's p orbital along the axis of Vzz holds 1.33 electrons, and the two across it 1.27 each on average. These counts move charge from anions to cations, so they compare only between sites with like neighbours, and to about 0.03 electron. In our tests an imbalance of under 0.2 electron followed the gradient poorly.", "The gradient at Ni1 and Ni2 is less sure than the known error says. In our repeats of gradients over 0.3 × 10²¹ V/m² that passed our other checks, our DFT code's and VASP's sizes differed by over a quarter at 17 of 48 sites of Ni and 12 of 44 of Ir, against 4% of all others.", "At Ba, Ni1 and Ni2, a coarser mesh of k-points may change the gradient by up to a quarter, or by 0.04 × 10²¹ V/m² where it is small."]}, "run_times": {"this_property": ["Our DFT code, r²SCAN single point with electric field gradients (7 atoms, 3,200 k-points): 24 s on 16 vCPUs (Intel Xeon).", "Our DFT code, r²SCAN single point with electric field gradients (7 atoms, 2,000 k-points): 54 s on 4 vCPUs (Intel Xeon).", "Our DFT code, r²SCAN single point (7 atoms, 800 k-points): 21 s on 4 vCPUs (AMD EPYC).", "Together these used 11 vCPU-minutes."]}}